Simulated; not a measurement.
{"material": "amorphous Sr₀.₇Si₀.₃O₁.₃ on GaN", "family": "amorphous insulators on GaN and silicon carbide", "design": {"channel": "GaN", "host": "Sr", "guest": "Si", "share": 0.3, "nitrogen": 0}, "what": "one periodic stack of amorphous Sr₀.₇Si₀.₃O₁.₃ and GaN(0001), with two interfaces", "formula": "Ga120Sr35H18N120O74Si15", "method": "Quenched from the melt with the learned potential PET-MAD, and partly relaxed in r²SCAN with the channel's inner planes held. The barriers use this stack's line-up, HSE06 edges for the channel, and dielectric-dependent PBE0 edges for the vibrating glass. The channel is two mirrored halves, whose backs are capped with hydrogen and face each other across a gap.", "check_against_measurements": {"summary": "Barriers for holes were compared with 18 photoemission values from three groups, mostly of simple oxides on GaN. A change of insulator within one group's values was 0.63 eV off, against 1.03 eV for predicting no change, but among the metal oxides alone it was hardly better than predicting no change. Barriers for electrons failed the same check (1.6 eV off, no better than no change), and oxynitrides, the interface's own dipole and the other properties are unchecked.", "properties": {"barrier for holes": {"bar": "missed, with an error in a change of 0.63 eV, where 0.5 was allowed and predicting no change gives 1.03", "least_change_taken_as_resolved": "0.65 eV"}}, "failed": {"barrier for electrons": "an error in a change of 1.63 eV, against a bar of 0.50 and 1.60 for predicting no change"}}, "known_limit": "Against 12 measured cases on GaN and SiC, ten of this method's conduction edges were within about 0.8 eV, as often high as low. MgO's was about 3 eV too low, and that of an oxide of Al and Ti 1.5 eV too high. So a change in the barrier for electrons between insulators was no better than predicting none.", "caveats": ["By our own rule, a cell is partly crystallised if its cations' strongest Bragg peak is over half a perfect crystal's. Glassy ones have 0.15 to 0.4 of it, and some lie between.", "The hybrid's gaps of these glasses can miss those of real films by about 2 eV either way. Silica's is 9.9 eV against a measured 8.9 (Afanas'ev and Stesmans, 2000), and MgO's barriers on GaN are 2.3 eV for holes and 0.1 for electrons, against a measured 1.2 and 2.8 (Supardan and colleagues, 2019)."], "quench_ps": 13.8, "partly_crystallised": false, "strongest_bragg_peak_of_the_cations": 0.14, "barriers_ev": {"electrons": 1.953, "holes": 0.657}, "r2scan_gap_at_one_k_point_ev": 1.865, "largest_force_left_ev_angstrom": 0.178, "structure_from_learned_potential": {"lattice_angstrom": [[9.567, 5.524, 0.0], [-9.567, 5.524, 0.0], [0.0, 0.0, 50.734]], "sites_fractional": [["Ga", 0.9851, 0.4911, 0.5559], ["Ga", 0.1662, 0.8383, 0.5557], ["Ga", 0.997, 0.9963, 0.5503], ["Ga", 0.1621, 0.3301, 0.5519], ["Ga", 0.3222, 0.6567, 0.5557], ["Ga", 0.3343, 0.1666, 0.545], ["Ga", 0.4984, 0.5027, 0.5565], ["Ga", 0.664, 0.8312, 0.5492], ["Ga", 0.5055, 0.9987, 0.5557], ["Ga", 0.6582, 0.3281, 0.5562], ["Ga", 0.8323, 0.6687, 0.5504], ["Ga", 0.8328, 0.1652, 0.5509], ["N", 0.1577, 0.6643, 0.5428], ["N", 0.3374, 0.9997, 0.5409], ["N", 0.1639, 0.1625, 0.5394], ["N", 0.3301, 0.4956, 0.5412], ["N", 0.4919, 0.8268, 0.5411], ["N", 0.4983, 0.3369, 0.5406], ["N", 0.6617, 0.6623, 0.5394], ["N", 0.8337, 0.9994, 0.5384], ["N", 0.6661, 0.1669, 0.5409], ["N", 0.8228, 0.4957, 0.541], ["N", 0.0024, 0.8348, 0.5394], ["N", 0.9988, 0.3344, 0.54], ["Ga", 0.165, 0.6657, 0.5036], ["Ga", 0.3339, 0.997, 0.5016], ["Ga", 0.165, 0.1666, 0.5004], ["Ga", 0.3342, 0.5006, 0.5026], ["Ga", 0.4974, 0.8321, 0.5024], ["Ga", 0.5033, 0.3372, 0.5017], ["Ga", 0.6655, 0.6651, 0.5014], ["Ga", 0.8333, 0.0002, 0.5005], ["Ga", 0.6657, 0.1669, 0.5024], ["Ga", 0.8323, 0.4985, 0.5025], ["Ga", 0.0012, 0.8333, 0.5013], ["Ga", 0.9999, 0.3347, 0.5018], ["N", 0.0, 0.5, 0.4892], ["N", 0.1667, 0.8333, 0.4892], ["N", 0.0, 0.0, 0.4892], ["N", 0.1667, 0.3333, 0.4892], ["N", 0.3333, 0.6667, 0.4892], ["N", 0.3333, 0.1667, 0.4892], ["N", 0.5, 0.5, 0.4892], ["N", 0.6667, 0.8333, 0.4892], ["N", 0.5, 0.0, 0.4892], ["N", 0.6667, 0.3333, 0.4892], ["N", 0.8333, 0.6667, 0.4892], ["N", 0.8333, 0.1667, 0.4892], ["Ga", 0.0, 0.5, 0.4506], ["Ga", 0.1667, 0.8333, 0.4506], ["Ga", 0.0, 0.0, 0.4506], ["Ga", 0.1667, 0.3333, 0.4506], ["Ga", 0.3333, 0.6667, 0.4506], ["Ga", 0.3333, 0.1667, 0.4506], ["Ga", 0.5, 0.5, 0.4506], ["Ga", 0.6667, 0.8333, 0.4506], ["Ga", 0.5, 0.0, 0.4506], ["Ga", 0.6667, 0.3333, 0.4506], ["Ga", 0.8333, 0.6667, 0.4506], ["Ga", 0.8333, 0.1667, 0.4506], ["N", 0.1667, 0.6667, 0.438], ["N", 0.3333, 1.0, 0.438], ["N", 0.1667, 0.1667, 0.438], ["N", 0.3333, 0.5, 0.438], ["N", 0.5, 0.8333, 0.438], ["N", 0.5, 0.3333, 0.438], ["N", 0.6667, 0.6667, 0.438], ["N", 0.8333, 1.0, 0.438], ["N", 0.6667, 0.1667, 0.438], ["N", 0.8333, 0.5, 0.438], ["N", 0.0, 0.8333, 0.438], ["N", 1.0, 0.3333, 0.438], ["Ga", 0.1667, 0.6667, 0.3995], ["Ga", 0.3333, 1.0, 0.3995], ["Ga", 0.1667, 0.1667, 0.3995], ["Ga", 0.3333, 0.5, 0.3995], ["Ga", 0.5, 0.8333, 0.3995], ["Ga", 0.5, 0.3333, 0.3995], ["Ga", 0.6667, 0.6667, 0.3995], ["Ga", 0.8333, 1.0, 0.3995], ["Ga", 0.6667, 0.1667, 0.3995], ["Ga", 0.8333, 0.5, 0.3995], ["Ga", 0.0, 0.8333, 0.3995], ["Ga", 1.0, 0.3333, 0.3995], ["N", 0.0, 0.5, 0.3868], ["N", 0.1667, 0.8333, 0.3868], ["N", 0.0, 0.0, 0.3868], ["N", 0.1667, 0.3333, 0.3868], ["N", 0.3333, 0.6667, 0.3868], ["N", 0.3333, 0.1667, 0.3868], ["N", 0.5, 0.5, 0.3868], ["N", 0.6667, 0.8333, 0.3868], ["N", 0.5, 0.0, 0.3868], ["N", 0.6667, 0.3333, 0.3868], ["N", 0.8333, 0.6667, 0.3868], ["N", 0.8333, 0.1667, 0.3868], ["Ga", 0.0, 0.5, 0.3483], ["Ga", 0.1667, 0.8333, 0.3483], ["Ga", 0.0, 0.0, 0.3483], ["Ga", 0.1667, 0.3333, 0.3483], ["Ga", 0.3333, 0.6667, 0.3483], ["Ga", 0.3333, 0.1667, 0.3483], ["Ga", 0.5, 0.5, 0.3483], ["Ga", 0.6667, 0.8333, 0.3483], ["Ga", 0.5, 0.0, 0.3483], ["Ga", 0.6667, 0.3333, 0.3483], ["Ga", 0.8333, 0.6667, 0.3483], ["Ga", 0.8333, 0.1667, 0.3483], ["N", 0.1667, 0.6667, 0.3356], ["N", 0.3333, 1.0, 0.3356], ["N", 0.1667, 0.1667, 0.3356], ["N", 0.3333, 0.5, 0.3356], ["N", 0.5, 0.8333, 0.3356], ["N", 0.5, 0.3333, 0.3356], ["N", 0.6667, 0.6667, 0.3356], ["N", 0.8333, 1.0, 0.3356], ["N", 0.6667, 0.1667, 0.3356], ["N", 0.8333, 0.5, 0.3356], ["N", 0.0, 0.8333, 0.3356], ["N", 1.0, 0.3333, 0.3356], ["H", 0.3333, 1.0, 0.3155], ["H", 0.1667, 0.1667, 0.3155], ["H", 0.3333, 0.5, 0.3155], ["H", 0.5, 0.8333, 0.3155], ["H", 0.6667, 0.6667, 0.3155], ["H", 0.6667, 0.1667, 0.3155], ["H", 0.8333, 0.5, 0.3155], ["H", 0.0, 0.8333, 0.3155], ["H", 1.0, 0.3333, 0.3155], ["Ga", 0.0053, 0.5058, 0.0015], ["Ga", 0.17, 0.8346, 0.0003], ["Ga", 0.0054, 0.0008, 0.9966], ["Ga", 0.1664, 0.3322, 0.9952], ["Ga", 0.3362, 0.6663, 0.0027], ["Ga", 0.3463, 0.1721, 0.9951], ["Ga", 0.5015, 0.5015, 0.0018], ["Ga", 0.6737, 0.8389, 0.0035], ["Ga", 0.5004, 0.0, 0.0092], ["Ga", 0.6769, 0.3361, 0.9986], ["Ga", 0.8327, 0.6669, 0.0018], ["Ga", 0.8331, 0.1621, 0.9963], ["N", 0.1717, 0.6709, 0.0144], ["N", 0.3338, 0.003, 0.0126], ["N", 0.1754, 0.1695, 0.0097], ["N", 0.3314, 0.4964, 0.0124], ["N", 0.5028, 0.8336, 0.0143], ["N", 0.5081, 0.336, 0.0115], ["N", 0.667, 0.6678, 0.0147], ["N", 0.8422, 0.0051, 0.0126], ["N", 0.6702, 0.1659, 0.0128], ["N", 0.8377, 0.5029, 0.0132], ["N", 0.0031, 0.8337, 0.0121], ["N", 0.9993, 0.3321, 0.0105], ["Ga", 0.1666, 0.6672, 0.052], ["Ga", 0.3304, 0.001, 0.0518], ["Ga", 0.1681, 0.1675, 0.049], ["Ga", 0.3318, 0.4976, 0.051], ["Ga", 0.5002, 0.8313, 0.053], ["Ga", 0.5006, 0.3326, 0.0503], ["Ga", 0.6666, 0.666, 0.0523], ["Ga", 0.8365, 0.0025, 0.0508], ["Ga", 0.6708, 0.1698, 0.0517], ["Ga", 0.8338, 0.5004, 0.0514], ["Ga", 0.0002, 0.8343, 0.0507], ["Ga", 0.0006, 0.3324, 0.0498], ["N", 0.0, 0.5, 0.0638], ["N", 0.1667, 0.8333, 0.0638], ["N", 0.0, 0.0, 0.0638], ["N", 0.1667, 0.3333, 0.0638], ["N", 0.3333, 0.6667, 0.0638], ["N", 0.3333, 0.1667, 0.0638], ["N", 0.5, 0.5, 0.0638], ["N", 0.6667, 0.8333, 0.0638], ["N", 0.5, 0.0, 0.0638], ["N", 0.6667, 0.3333, 0.0638], ["N", 0.8333, 0.6667, 0.0638], ["N", 0.8333, 0.1667, 0.0638], ["Ga", 0.0, 0.5, 0.1024], ["Ga", 0.1667, 0.8333, 0.1024], ["Ga", 0.0, 0.0, 0.1024], ["Ga", 0.1667, 0.3333, 0.1024], ["Ga", 0.3333, 0.6667, 0.1024], ["Ga", 0.3333, 0.1667, 0.1024], ["Ga", 0.5, 0.5, 0.1024], ["Ga", 0.6667, 0.8333, 0.1024], ["Ga", 0.5, 0.0, 0.1024], ["Ga", 0.6667, 0.3333, 0.1024], ["Ga", 0.8333, 0.6667, 0.1024], ["Ga", 0.8333, 0.1667, 0.1024], ["N", 0.1667, 0.6667, 0.115], ["N", 0.3333, 1.0, 0.115], ["N", 0.1667, 0.1667, 0.115], ["N", 0.3333, 0.5, 0.115], ["N", 0.5, 0.8333, 0.115], ["N", 0.5, 0.3333, 0.115], ["N", 0.6667, 0.6667, 0.115], ["N", 0.8333, 1.0, 0.115], ["N", 0.6667, 0.1667, 0.115], ["N", 0.8333, 0.5, 0.115], ["N", 0.0, 0.8333, 0.115], ["N", 1.0, 0.3333, 0.115], ["Ga", 0.1667, 0.6667, 0.1536], ["Ga", 0.3333, 1.0, 0.1536], ["Ga", 0.1667, 0.1667, 0.1536], ["Ga", 0.3333, 0.5, 0.1536], ["Ga", 0.5, 0.8333, 0.1536], ["Ga", 0.5, 0.3333, 0.1536], ["Ga", 0.6667, 0.6667, 0.1536], ["Ga", 0.8333, 1.0, 0.1536], ["Ga", 0.6667, 0.1667, 0.1536], ["Ga", 0.8333, 0.5, 0.1536], ["Ga", 0.0, 0.8333, 0.1536], ["Ga", 1.0, 0.3333, 0.1536], ["N", 0.0, 0.5, 0.1662], ["N", 0.1667, 0.8333, 0.1662], ["N", 0.0, 0.0, 0.1662], ["N", 0.1667, 0.3333, 0.1662], ["N", 0.3333, 0.6667, 0.1662], ["N", 0.3333, 0.1667, 0.1662], ["N", 0.5, 0.5, 0.1662], ["N", 0.6667, 0.8333, 0.1662], ["N", 0.5, 0.0, 0.1662], ["N", 0.6667, 0.3333, 0.1662], ["N", 0.8333, 0.6667, 0.1662], ["N", 0.8333, 0.1667, 0.1662], ["Ga", 0.0, 0.5, 0.2048], ["Ga", 0.1667, 0.8333, 0.2048], ["Ga", 0.0, 0.0, 0.2048], ["Ga", 0.1667, 0.3333, 0.2048], ["Ga", 0.3333, 0.6667, 0.2048], ["Ga", 0.3333, 0.1667, 0.2048], ["Ga", 0.5, 0.5, 0.2048], ["Ga", 0.6667, 0.8333, 0.2048], ["Ga", 0.5, 0.0, 0.2048], ["Ga", 0.6667, 0.3333, 0.2048], ["Ga", 0.8333, 0.6667, 0.2048], ["Ga", 0.8333, 0.1667, 0.2048], ["N", 0.1667, 0.6667, 0.2174], ["N", 0.3333, 1.0, 0.2174], ["N", 0.1667, 0.1667, 0.2174], ["N", 0.3333, 0.5, 0.2174], ["N", 0.5, 0.8333, 0.2174], ["N", 0.5, 0.3333, 0.2174], ["N", 0.6667, 0.6667, 0.2174], ["N", 0.8333, 1.0, 0.2174], ["N", 0.6667, 0.1667, 0.2174], ["N", 0.8333, 0.5, 0.2174], ["N", 0.0, 0.8333, 0.2174], ["N", 1.0, 0.3333, 0.2174], ["H", 0.3333, 1.0, 0.2375], ["H", 0.1667, 0.1667, 0.2375], ["H", 0.3333, 0.5, 0.2375], ["H", 0.5, 0.8333, 0.2375], ["H", 0.6667, 0.6667, 0.2375], ["H", 0.6667, 0.1667, 0.2375], ["H", 0.8333, 0.5, 0.2375], ["H", 0.0, 0.8333, 0.2375], ["H", 1.0, 0.3333, 0.2375], ["O", 0.9354, 0.4618, 0.5905], ["Sr", 0.4785, 0.2866, 0.6746], ["Sr", 0.6256, 0.4247, 0.9353], ["O", 0.1619, 0.3896, 0.778], ["O", 0.393, 0.1756, 0.9603], ["Sr", 0.3438, 0.2609, 0.7438], ["Si", 0.2911, 0.946, 0.7053], ["O", 0.9697, 0.4523, 0.8815], ["O", 0.6414, 0.9972, 0.9086], ["O", 0.043, 0.5565, 0.9658], ["Si", 0.346, 0.3578, 0.8804], ["Sr", 0.3405, 0.523, 0.9324], ["Sr", 0.0277, 0.8774, 0.6476], ["O", 0.3585, 0.7068, 0.7939], ["O", 0.1727, 0.4775, 0.7145], ["Si", 0.0356, 0.3633, 0.7981], ["Si", 0.8227, 0.8377, 0.5987], ["O", 0.1354, 0.2701, 0.587], ["Si", 0.6613, 0.6842, 0.9564], ["O", 0.5084, 0.7662, 0.7512], ["Sr", 0.0977, 0.0948, 0.7947], ["O", 0.748, 0.1599, 0.7319], ["O", 0.8417, 0.5798, 0.9066], ["O", 0.9881, 0.1826, 0.6315], ["O", 0.0892, 0.4155, 0.828], ["O", 0.9104, 0.5884, 0.6971], ["O", 0.1769, 0.8769, 0.5907], ["O", 0.1624, 0.9015, 0.6857], ["O", 0.7023, 0.7326, 0.7249], ["O", 0.5177, 0.1009, 0.6533], ["Sr", 0.3633, 0.889, 0.8237], ["Sr", 0.7147, 0.2241, 0.784], ["O", 0.5236, 0.0002, 0.5911], ["O", 0.6365, 0.8307, 0.8684], ["O", 0.9184, 0.196, 0.7955], ["O", 0.3242, 0.2021, 0.8752], ["Sr", 0.9629, 0.5514, 0.8326], ["Sr", 0.5088, 0.9963, 0.7426], ["O", 0.7912, 0.6608, 0.9658], ["Si", 0.4553, 0.9351, 0.6599], ["Si", 0.4049, 0.1552, 0.7963], ["O", 0.6865, 0.5339, 0.6642], ["O", 0.7223, 0.0968, 0.8594], ["O", 0.519, 0.5387, 0.9651], ["Si", 0.3017, 0.4862, 0.6965], ["O", 0.7916, 0.8021, 0.6291], ["Sr", 0.9903, 0.2331, 0.742], ["O", 0.2629, 0.0044, 0.801], ["O", 0.2395, 0.8343, 0.7297], ["O", 0.6109, 0.7367, 0.7997], ["Sr", 0.7272, 0.1509, 0.6862], ["Sr", 0.1957, 0.1576, 0.9331], ["O", 0.4732, 0.5126, 0.7519], ["Si", 0.8309, 0.5265, 0.6696], ["Sr", 0.2047, 0.6152, 0.756], ["Sr", 0.6844, 0.7623, 0.6762], ["Sr", 0.146, 0.6516, 0.6837], ["O", 0.1648, 0.34, 0.959], ["Si", 0.5222, 0.7917, 0.7841], ["O", 0.1947, 0.8264, 0.9635], ["Si", 0.5434, 0.6518, 0.7348], ["O", 0.9697, 0.9953, 0.5918], ["O", 0.1968, 0.6597, 0.9235], ["Sr", 0.3786, 0.0813, 0.6115], ["Sr", 0.7568, 0.2411, 0.6169], ["O", 0.0779, 0.0818, 0.7459], ["Si", 0.8243, 0.4512, 0.8883], ["Sr", 0.2312, 0.6543, 0.8773], ["Sr", 0.1232, 0.6613, 0.6114], ["Sr", 0.6499, 0.6256, 0.8784], ["Sr", 0.9927, 0.2393, 0.8623], ["O", 0.7828, 0.3614, 0.663], ["O", 0.9614, 0.4517, 0.7871], ["O", 0.3127, 0.3454, 0.6993], ["Sr", 0.9888, 0.7822, 0.9332], ["O", 0.3882, 0.1097, 0.7118], ["O", 0.2041, 0.3534, 0.8927], ["O", 0.2987, 0.2121, 0.6413], ["O", 0.5066, 0.5124, 0.5922], ["Sr", 0.1154, 0.1827, 0.6711], ["O", 0.407, 0.9063, 0.6912], ["Si", 0.6119, 0.959, 0.8773], ["O", 0.3016, 0.626, 0.5914], ["O", 0.2708, 0.5075, 0.6658], ["Sr", 0.5788, 0.0989, 0.9432], ["O", 0.4132, 0.4686, 0.8561], ["O", 0.9254, 0.9511, 0.6814], ["O", 0.3295, 0.6816, 0.9666], ["O", 0.0073, 0.9839, 0.9613], ["O", 0.6708, 0.6984, 0.9251], ["O", 0.3503, 0.2674, 0.7954], ["O", 0.7209, 0.3312, 0.9645], ["O", 0.1444, 0.7577, 0.849], ["Sr", 0.554, 0.2042, 0.8644], ["Sr", 0.7081, 0.5246, 0.6144], ["Sr", 0.3021, 0.4203, 0.6199], ["O", 0.5822, 0.9583, 0.7887], ["Sr", 0.7579, 0.9539, 0.8254], ["O", 0.612, 0.3009, 0.5913], ["O", 0.4815, 0.1677, 0.7678], ["O", 0.7174, 0.3084, 0.9054], ["O", 0.6638, 0.8217, 0.9675], ["O", 0.4523, 0.9247, 0.8696], ["Sr", 0.9307, 0.3574, 0.9382], ["Si", 0.9892, 0.156, 0.6008], ["Si", 0.194, 0.6835, 0.9546], ["O", 0.5219, 0.1739, 0.8182], ["O", 0.8514, 0.7196, 0.5859], ["O", 0.5879, 0.9095, 0.6579], ["O", 0.324, 0.8322, 0.6415], ["O", 0.4514, 0.6241, 0.7063], ["O", 0.7489, 0.4564, 0.8607], ["Sr", 0.3921, 0.4936, 0.8068], ["O", 0.8068, 0.1346, 0.9608], ["O", 0.459, 0.4257, 0.905], ["Sr", 0.1225, 0.9726, 0.8636], ["O", 0.9496, 0.6243, 0.6466], ["Sr", 0.9635, 0.8564, 0.7214], ["Sr", 0.8217, 0.9672, 0.9297], ["Sr", 0.5079, 0.8037, 0.6125], ["O", 0.6969, 0.8456, 0.5849], ["O", 0.8567, 0.152, 0.5866], ["O", 0.9926, 0.0425, 0.8379], ["O", 0.0231, 0.9692, 0.9057]]}, "structure_after_r2scan": {"lattice_angstrom": [[9.567, 5.524, 0.0], [-9.567, 5.524, 0.0], [0.0, 0.0, 50.734]], "sites_fractional": [["Ga", 0.9943, 0.4956, 0.5544], ["Ga", 0.1689, 0.8432, 0.5548], ["Ga", 0.9969, 0.9963, 0.5511], ["Ga", 0.1607, 0.329, 0.552], ["Ga", 0.3256, 0.661, 0.5562], ["Ga", 0.3337, 0.166, 0.5455], ["Ga", 0.4937, 0.5002, 0.5557], ["Ga", 0.6632, 0.8307, 0.5496], ["Ga", 0.5026, 0.999, 0.5551], ["Ga", 0.6625, 0.3298, 0.5565], ["Ga", 0.8316, 0.6678, 0.5514], ["Ga", 0.8314, 0.1658, 0.552], ["N", 0.1626, 0.6694, 0.5421], ["N", 0.3377, 0.0012, 0.5397], ["N", 0.1634, 0.162, 0.5396], ["N", 0.3269, 0.4961, 0.5411], ["N", 0.4937, 0.8284, 0.5409], ["N", 0.4995, 0.3357, 0.5409], ["N", 0.6614, 0.6615, 0.5397], ["N", 0.8337, 0.0001, 0.5392], ["N", 0.6662, 0.1674, 0.541], ["N", 0.8272, 0.4978, 0.5413], ["N", 0.9995, 0.8341, 0.5397], ["N", 0.9978, 0.3318, 0.5397], ["Ga", 0.1663, 0.6667, 0.5033], ["Ga", 0.3341, 0.9977, 0.5013], ["Ga", 0.1649, 0.1664, 0.5007], ["Ga", 0.3333, 0.5007, 0.5027], ["Ga", 0.4976, 0.8322, 0.5024], ["Ga", 0.5033, 0.3368, 0.502], ["Ga", 0.6657, 0.6652, 0.5017], ["Ga", 0.8333, 0.0006, 0.5011], ["Ga", 0.6661, 0.167, 0.5026], ["Ga", 0.8325, 0.499, 0.5027], ["Ga", 0.0005, 0.833, 0.5016], ["Ga", 0.9996, 0.3339, 0.5017], ["N", 0.0, 0.5, 0.4892], ["N", 0.1667, 0.8333, 0.4892], ["N", 0.0, 0.0, 0.4892], ["N", 0.1667, 0.3333, 0.4892], ["N", 0.3333, 0.6667, 0.4892], ["N", 0.3333, 0.1667, 0.4892], ["N", 0.5, 0.5, 0.4892], ["N", 0.6667, 0.8333, 0.4892], ["N", 0.5, 0.0, 0.4892], ["N", 0.6667, 0.3333, 0.4892], ["N", 0.8333, 0.6667, 0.4892], ["N", 0.8333, 0.1667, 0.4892], ["Ga", 0.0, 0.5, 0.4506], ["Ga", 0.1667, 0.8333, 0.4506], ["Ga", 0.0, 0.0, 0.4506], ["Ga", 0.1667, 0.3333, 0.4506], ["Ga", 0.3333, 0.6667, 0.4506], ["Ga", 0.3333, 0.1667, 0.4506], ["Ga", 0.5, 0.5, 0.4506], ["Ga", 0.6667, 0.8333, 0.4506], ["Ga", 0.5, 0.0, 0.4506], ["Ga", 0.6667, 0.3333, 0.4506], ["Ga", 0.8333, 0.6667, 0.4506], ["Ga", 0.8333, 0.1667, 0.4506], ["N", 0.1667, 0.6667, 0.438], ["N", 0.3333, 1.0, 0.438], ["N", 0.1667, 0.1667, 0.438], ["N", 0.3333, 0.5, 0.438], ["N", 0.5, 0.8333, 0.438], ["N", 0.5, 0.3333, 0.438], ["N", 0.6667, 0.6667, 0.438], ["N", 0.8333, 1.0, 0.438], ["N", 0.6667, 0.1667, 0.438], ["N", 0.8333, 0.5, 0.438], ["N", 0.0, 0.8333, 0.438], ["N", 1.0, 0.3333, 0.438], ["Ga", 0.1667, 0.6667, 0.3995], ["Ga", 0.3333, 1.0, 0.3995], ["Ga", 0.1667, 0.1667, 0.3995], ["Ga", 0.3333, 0.5, 0.3995], ["Ga", 0.5, 0.8333, 0.3995], ["Ga", 0.5, 0.3333, 0.3995], ["Ga", 0.6667, 0.6667, 0.3995], ["Ga", 0.8333, 1.0, 0.3995], ["Ga", 0.6667, 0.1667, 0.3995], ["Ga", 0.8333, 0.5, 0.3995], ["Ga", 0.0, 0.8333, 0.3995], ["Ga", 1.0, 0.3333, 0.3995], ["N", 0.0, 0.5, 0.3868], ["N", 0.1667, 0.8333, 0.3868], ["N", 0.0, 0.0, 0.3868], ["N", 0.1667, 0.3333, 0.3868], ["N", 0.3333, 0.6667, 0.3868], ["N", 0.3333, 0.1667, 0.3868], ["N", 0.5, 0.5, 0.3868], ["N", 0.6667, 0.8333, 0.3868], ["N", 0.5, 0.0, 0.3868], ["N", 0.6667, 0.3333, 0.3868], ["N", 0.8333, 0.6667, 0.3868], ["N", 0.8333, 0.1667, 0.3868], ["Ga", 0.0, 0.5, 0.3483], ["Ga", 0.1667, 0.8333, 0.3483], ["Ga", 0.0, 0.0, 0.3483], ["Ga", 0.1667, 0.3333, 0.3483], ["Ga", 0.3333, 0.6667, 0.3483], ["Ga", 0.3333, 0.1667, 0.3483], ["Ga", 0.5, 0.5, 0.3483], ["Ga", 0.6667, 0.8333, 0.3483], ["Ga", 0.5, 0.0, 0.3483], ["Ga", 0.6667, 0.3333, 0.3483], ["Ga", 0.8333, 0.6667, 0.3483], ["Ga", 0.8333, 0.1667, 0.3483], ["N", 0.1667, 0.6667, 0.3356], ["N", 0.3333, 1.0, 0.3356], ["N", 0.1667, 0.1667, 0.3356], ["N", 0.3333, 0.5, 0.3356], ["N", 0.5, 0.8333, 0.3356], ["N", 0.5, 0.3333, 0.3356], ["N", 0.6667, 0.6667, 0.3356], ["N", 0.8333, 1.0, 0.3356], ["N", 0.6667, 0.1667, 0.3356], ["N", 0.8333, 0.5, 0.3356], ["N", 0.0, 0.8333, 0.3356], ["N", 1.0, 0.3333, 0.3356], ["H", 0.3333, 1.0, 0.3155], ["H", 0.1667, 0.1667, 0.3155], ["H", 0.3333, 0.5, 0.3155], ["H", 0.5, 0.8333, 0.3155], ["H", 0.6667, 0.6667, 0.3155], ["H", 0.6667, 0.1667, 0.3155], ["H", 0.8333, 0.5, 0.3155], ["H", 0.0, 0.8333, 0.3155], ["H", 1.0, 0.3333, 0.3155], ["Ga", 0.0045, 0.5047, 0.0022], ["Ga", 0.168, 0.8335, 0.9998], ["Ga", 0.0046, 1.0, 0.9968], ["Ga", 0.165, 0.3305, 0.996], ["Ga", 0.3348, 0.667, 0.0024], ["Ga", 0.3436, 0.172, 0.9951], ["Ga", 0.5005, 0.5023, 0.0018], ["Ga", 0.6729, 0.8385, 0.003], ["Ga", 0.5006, 0.0008, 0.0084], ["Ga", 0.6745, 0.3344, 0.9984], ["Ga", 0.8311, 0.6661, 0.0018], ["Ga", 0.832, 0.1624, 0.9961], ["N", 0.1713, 0.6716, 0.0145], ["N", 0.333, 0.0022, 0.0121], ["N", 0.1739, 0.1681, 0.0103], ["N", 0.3308, 0.4976, 0.0125], ["N", 0.5025, 0.834, 0.0139], ["N", 0.5064, 0.3363, 0.0114], ["N", 0.6663, 0.6682, 0.0147], ["N", 0.8408, 0.0046, 0.0123], ["N", 0.6699, 0.1662, 0.0129], ["N", 0.8359, 0.5018, 0.0131], ["N", 0.002, 0.8325, 0.0121], ["N", 0.9984, 0.3313, 0.0109], ["Ga", 0.1667, 0.6676, 0.052], ["Ga", 0.3303, 0.0009, 0.0514], ["Ga", 0.1679, 0.1673, 0.0491], ["Ga", 0.3317, 0.4978, 0.0509], ["Ga", 0.5003, 0.8316, 0.0526], ["Ga", 0.5004, 0.3327, 0.0502], ["Ga", 0.6666, 0.6663, 0.0522], ["Ga", 0.8364, 0.0025, 0.0505], ["Ga", 0.6706, 0.1696, 0.0516], ["Ga", 0.8334, 0.5002, 0.0512], ["Ga", 0.0001, 0.834, 0.0506], ["Ga", 0.0002, 0.3319, 0.0499], ["N", 0.0, 0.5, 0.0638], ["N", 0.1667, 0.8333, 0.0638], ["N", 0.0, 0.0, 0.0638], ["N", 0.1667, 0.3333, 0.0638], ["N", 0.3333, 0.6667, 0.0638], ["N", 0.3333, 0.1667, 0.0638], ["N", 0.5, 0.5, 0.0638], ["N", 0.6667, 0.8333, 0.0638], ["N", 0.5, 0.0, 0.0638], ["N", 0.6667, 0.3333, 0.0638], ["N", 0.8333, 0.6667, 0.0638], ["N", 0.8333, 0.1667, 0.0638], ["Ga", 0.0, 0.5, 0.1024], ["Ga", 0.1667, 0.8333, 0.1024], ["Ga", 0.0, 0.0, 0.1024], ["Ga", 0.1667, 0.3333, 0.1024], ["Ga", 0.3333, 0.6667, 0.1024], ["Ga", 0.3333, 0.1667, 0.1024], ["Ga", 0.5, 0.5, 0.1024], ["Ga", 0.6667, 0.8333, 0.1024], ["Ga", 0.5, 0.0, 0.1024], ["Ga", 0.6667, 0.3333, 0.1024], ["Ga", 0.8333, 0.6667, 0.1024], ["Ga", 0.8333, 0.1667, 0.1024], ["N", 0.1667, 0.6667, 0.115], ["N", 0.3333, 1.0, 0.115], ["N", 0.1667, 0.1667, 0.115], ["N", 0.3333, 0.5, 0.115], ["N", 0.5, 0.8333, 0.115], ["N", 0.5, 0.3333, 0.115], ["N", 0.6667, 0.6667, 0.115], ["N", 0.8333, 1.0, 0.115], ["N", 0.6667, 0.1667, 0.115], ["N", 0.8333, 0.5, 0.115], ["N", 0.0, 0.8333, 0.115], ["N", 1.0, 0.3333, 0.115], ["Ga", 0.1667, 0.6667, 0.1536], ["Ga", 0.3333, 1.0, 0.1536], ["Ga", 0.1667, 0.1667, 0.1536], ["Ga", 0.3333, 0.5, 0.1536], ["Ga", 0.5, 0.8333, 0.1536], ["Ga", 0.5, 0.3333, 0.1536], ["Ga", 0.6667, 0.6667, 0.1536], ["Ga", 0.8333, 1.0, 0.1536], ["Ga", 0.6667, 0.1667, 0.1536], ["Ga", 0.8333, 0.5, 0.1536], ["Ga", 0.0, 0.8333, 0.1536], ["Ga", 1.0, 0.3333, 0.1536], ["N", 0.0, 0.5, 0.1662], ["N", 0.1667, 0.8333, 0.1662], ["N", 0.0, 0.0, 0.1662], ["N", 0.1667, 0.3333, 0.1662], ["N", 0.3333, 0.6667, 0.1662], ["N", 0.3333, 0.1667, 0.1662], ["N", 0.5, 0.5, 0.1662], ["N", 0.6667, 0.8333, 0.1662], ["N", 0.5, 0.0, 0.1662], ["N", 0.6667, 0.3333, 0.1662], ["N", 0.8333, 0.6667, 0.1662], ["N", 0.8333, 0.1667, 0.1662], ["Ga", 0.0, 0.5, 0.2048], ["Ga", 0.1667, 0.8333, 0.2048], ["Ga", 0.0, 0.0, 0.2048], ["Ga", 0.1667, 0.3333, 0.2048], ["Ga", 0.3333, 0.6667, 0.2048], ["Ga", 0.3333, 0.1667, 0.2048], ["Ga", 0.5, 0.5, 0.2048], ["Ga", 0.6667, 0.8333, 0.2048], ["Ga", 0.5, 0.0, 0.2048], ["Ga", 0.6667, 0.3333, 0.2048], ["Ga", 0.8333, 0.6667, 0.2048], ["Ga", 0.8333, 0.1667, 0.2048], ["N", 0.1667, 0.6667, 0.2174], ["N", 0.3333, 1.0, 0.2174], ["N", 0.1667, 0.1667, 0.2174], ["N", 0.3333, 0.5, 0.2174], ["N", 0.5, 0.8333, 0.2174], ["N", 0.5, 0.3333, 0.2174], ["N", 0.6667, 0.6667, 0.2174], ["N", 0.8333, 1.0, 0.2174], ["N", 0.6667, 0.1667, 0.2174], ["N", 0.8333, 0.5, 0.2174], ["N", 0.0, 0.8333, 0.2174], ["N", 1.0, 0.3333, 0.2174], ["H", 0.3333, 1.0, 0.2375], ["H", 0.1667, 0.1667, 0.2375], ["H", 0.3333, 0.5, 0.2375], ["H", 0.5, 0.8333, 0.2375], ["H", 0.6667, 0.6667, 0.2375], ["H", 0.6667, 0.1667, 0.2375], ["H", 0.8333, 0.5, 0.2375], ["H", 0.0, 0.8333, 0.2375], ["H", 1.0, 0.3333, 0.2375], ["O", 0.9756, 0.4725, 0.5893], ["Sr", 0.4772, 0.2778, 0.6783], ["Sr", 0.5991, 0.4099, 0.9361], ["O", 0.1453, 0.3836, 0.7811], ["O", 0.3849, 0.1767, 0.96], ["Sr", 0.3267, 0.245, 0.7467], ["Si", 0.2617, 0.9475, 0.707], ["O", 0.9254, 0.4134, 0.8812], ["O", 0.6489, 0.9905, 0.9064], ["O", 0.0408, 0.5497, 0.9668], ["Si", 0.3165, 0.3566, 0.8809], ["Sr", 0.328, 0.5184, 0.934], ["Sr", 0.9717, 0.8238, 0.6564], ["O", 0.3367, 0.6999, 0.7948], ["O", 0.1581, 0.4744, 0.718], ["Si", 0.015, 0.3521, 0.8005], ["Si", 0.8145, 0.8337, 0.5998], ["O", 0.1285, 0.2646, 0.587], ["Si", 0.6595, 0.6824, 0.9558], ["O", 0.4808, 0.7514, 0.7516], ["Sr", 0.0924, 0.0934, 0.7987], ["O", 0.7359, 0.142, 0.7316], ["O", 0.8433, 0.5405, 0.9153], ["O", 0.9912, 0.1886, 0.632], ["O", 0.0584, 0.3967, 0.8312], ["O", 0.9184, 0.6345, 0.69], ["O", 0.1807, 0.8947, 0.589], ["O", 0.1572, 0.9537, 0.6857], ["O", 0.6821, 0.7193, 0.7278], ["O", 0.5039, 0.089, 0.6576], ["Sr", 0.3449, 0.862, 0.8296], ["Sr", 0.6992, 0.2153, 0.7828], ["O", 0.5053, 0.9972, 0.5903], ["O", 0.5736, 0.82, 0.8634], ["O", 0.9009, 0.1849, 0.7967], ["O", 0.2893, 0.2015, 0.8743], ["Sr", 0.9196, 0.5266, 0.8343], ["Sr", 0.4948, 0.9883, 0.7415], ["O", 0.7876, 0.6592, 0.9661], ["Si", 0.433, 0.9236, 0.6639], ["Si", 0.406, 0.1623, 0.8005], ["O", 0.6719, 0.5161, 0.6651], ["O", 0.7092, 0.0927, 0.857], ["O", 0.5151, 0.5402, 0.9652], ["Si", 0.278, 0.4674, 0.6995], ["O", 0.7748, 0.7979, 0.6302], ["Sr", 0.9784, 0.2222, 0.7441], ["O", 0.2781, 0.0247, 0.8153], ["O", 0.1821, 0.826, 0.7291], ["O", 0.588, 0.7263, 0.7994], ["Sr", 0.7458, 0.1209, 0.6851], ["Sr", 0.1873, 0.1518, 0.9326], ["O", 0.4566, 0.5002, 0.755], ["Si", 0.8198, 0.5141, 0.6687], ["Sr", 0.173, 0.603, 0.7593], ["Sr", 0.6546, 0.7419, 0.6799], ["Sr", 0.1434, 0.6401, 0.6857], ["O", 0.1649, 0.3335, 0.9602], ["Si", 0.4988, 0.7832, 0.7844], ["O", 0.1839, 0.8196, 0.9627], ["Si", 0.5221, 0.6369, 0.7373], ["O", 0.959, 0.9922, 0.5929], ["O", 0.1819, 0.6417, 0.9233], ["Sr", 0.3819, 0.0893, 0.6141], ["Sr", 0.8189, 0.3112, 0.6191], ["O", 0.0642, 0.071, 0.751], ["Si", 0.794, 0.4315, 0.891], ["Sr", 0.1783, 0.5792, 0.8759], ["Sr", 0.1278, 0.6829, 0.6104], ["Sr", 0.6132, 0.6307, 0.8773], ["Sr", 0.962, 0.2062, 0.864], ["O", 0.7902, 0.355, 0.6715], ["O", 0.9435, 0.442, 0.7888], ["O", 0.2786, 0.3219, 0.7029], ["Sr", 0.9782, 0.7727, 0.9325], ["O", 0.3795, 0.1024, 0.7157], ["O", 0.1775, 0.3533, 0.8944], ["O", 0.3264, 0.2441, 0.6417], ["O", 0.4816, 0.497, 0.5911], ["Sr", 0.1199, 0.16, 0.6703], ["O", 0.3605, 0.8836, 0.6936], ["Si", 0.5933, 0.9667, 0.876], ["O", 0.3106, 0.6442, 0.592], ["O", 0.2482, 0.492, 0.669], ["Sr", 0.5725, 0.0946, 0.939], ["O", 0.3776, 0.4714, 0.857], ["O", 0.8871, 0.953, 0.685], ["O", 0.3259, 0.6845, 0.9664], ["O", 0.0059, 0.9809, 0.9618], ["O", 0.6712, 0.6936, 0.9244], ["O", 0.3398, 0.264, 0.7961], ["O", 0.7073, 0.324, 0.9641], ["O", 0.1187, 0.7236, 0.85], ["Sr", 0.5198, 0.213, 0.8635], ["Sr", 0.6687, 0.5185, 0.6158], ["Sr", 0.286, 0.4218, 0.621], ["O", 0.5639, 0.95, 0.7885], ["Sr", 0.7373, 0.9474, 0.8234], ["O", 0.6399, 0.318, 0.5922], ["O", 0.4485, 0.1337, 0.7712], ["O", 0.6705, 0.2838, 0.9044], ["O", 0.6625, 0.8204, 0.9669], ["O", 0.4454, 0.9684, 0.8736], ["Sr", 0.9166, 0.3647, 0.9373], ["Si", 0.9827, 0.154, 0.6014], ["Si", 0.1858, 0.6774, 0.9541], ["O", 0.5514, 0.2298, 0.8173], ["O", 0.8423, 0.7137, 0.5875], ["O", 0.5587, 0.8871, 0.6638], ["O", 0.3073, 0.8257, 0.6437], ["O", 0.4334, 0.6012, 0.7083], ["O", 0.7272, 0.4749, 0.8664], ["Sr", 0.3771, 0.4885, 0.8063], ["O", 0.8039, 0.1371, 0.9606], ["O", 0.4363, 0.4213, 0.9045], ["Sr", 0.1126, 0.9564, 0.863], ["O", 0.9107, 0.5764, 0.6407], ["Sr", 0.9442, 0.8606, 0.725], ["Sr", 0.8235, 0.9706, 0.9307], ["Sr", 0.5105, 0.823, 0.6143], ["O", 0.6873, 0.838, 0.5855], ["O", 0.8499, 0.1557, 0.5883], ["O", 0.9654, 0.0152, 0.8391], ["O", 0.0119, 0.961, 0.9052]]}, "definitions": "The barrier for holes is the channel's valence edge less the insulator's, and that for electrons is the insulator's conduction edge less the channel's. By our own rule, the glass's valence edge passes over one filled level for every 20 anions, which in oxides usually puts it 0.2 to 0.7 eV under the highest, and with nitrogen can put it further. Its conduction edge passes over up to as many empty levels that are spread over fewer than ten atoms.", "run_times": ["r²SCAN and HSE06 on the channel's crystal (4 atoms): 11 s on 16 vCPUs (Intel Xeon).", "melt, quench and vibrations of the glass with PET-MAD, 6 runs (106 atoms): 1,825 to 1,887 s each on 4 vCPUs (AMD EPYC).", "r²SCAN relaxation of the glass in the DFT code, 6 runs (106 atoms): 138 to 912 s each on 16 vCPUs (AMD EPYC, Intel Xeon).", "levels of the glass in the DFT code, once with HSE06 and twice with dielectric-dependent PBE0, 6 runs (106 atoms): 237 to 476 s each on 16 vCPUs (AMD EPYC, Intel Xeon).", "melt and quench of the insulator on the channel with PET-MAD, 10 runs (292 atoms): 533 to 1,577 s each on 16 vCPUs (AMD EPYC, Intel Xeon).", "r²SCAN relaxation of the stack in the DFT code, 10 runs (382 atoms): 424 to 1,508 s each on 16 vCPUs (AMD EPYC, Intel Xeon)."]}